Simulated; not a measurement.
{"formula": "AlN", "space_group": "P6_3mc", "property": "the band gap in LAK, TASK, mTASK or HLE17, semilocal stand-ins for a hybrid", "method": {"name": "a meta-GGA made for gaps, starting from the crystal as relaxed in r²SCAN", "program": "VASP 6.6.1", "settings": {"functional": "HLE17"}, "run_in": "HLE17", "in_general": "Each meta-GGA is self-consistent on the ground state's structure and magnetic order, without spin–orbit coupling. In our tests against measured gaps, mean errors for s–p semiconductors and wide-gap insulators were: TASK +0.1 and −0.5 eV, mTASK +0.4 and +0.5, LAK −0.2 and −2.4, HLE17 −0.3 and −1.7, and r²SCAN −0.6 and −2.5. All were low for oxides with empty d shells, and TASK averaged −0.7 in oxides and fluorides. VASP gives the levels, and our own scripts find the band edges. Any check in GPAW calls Libxc through a wrapper of our own for LAK and HLE17, and makes some of its PAW files afresh.", "caveats": ["HLE17's authors scaled its exchange and correlation empirically, partly to match semiconductors' measured band gaps, and this crystal may have been among those used."]}, "structure": {"cell": {"a": 3.107, "c": 4.978}, "sites": [["Al", "2b", "1/3", "2/3", 0], ["N", "2b", "1/3", "2/3", 0.3816]], "relaxed_in": "r²SCAN", "starting_structure": "a measured one from the Crystallography Open Database"}, "values": {"band_gap_in_HLE17_in_eV": 4.85, "excess_of_the_least_direct_gap_over_the_band_gap_in_HLE17_in_eV": 0}, "notes_on_the_results": {"notes": ["Band gap in HLE17, by VASP, on the structure that r²SCAN gave: 4.85 eV, direct, at Γ.", "Band gap in r²SCAN itself, by our DFT code in the ground state: 4.88 eV, direct, at Γ."]}, "run_times": {"this_calculation": ["VASP, HLE17 ground state and band-edge search (4 atoms, 320 k-points): 41 s on 16 vCPUs (AMD EPYC)."]}}